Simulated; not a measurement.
{"formula": "Ba5Ag4In", "space_group": "P4/mmm", "property": "relaxed structure and formation energy", "method": {"name": "r²SCAN", "program": "dft", "known_error": "On alloys and other crystals with few anions or none in our tests, it missed measured formation enthalpies by 0.05 eV per atom and volumes by 1.5% on average. Its competing phases and elements may have used any of our builds. Put on one zero, their energies agreed within 0.13 meV per atom in nine of ten, but about one magnetic run in fifty ended in another state."}, "notes": ["A learned potential took the relaxation's first steps, and DFT finished it. No distortion of lower symmetry was looked for, except any that an order of spins or orbitals brings, so the crystal may be unstable against one.", "The hull is built from a list of measured and predicted phases of these elements, in the same method. Most of those were relaxed by a learned potential and then loosely by DFT, which in a few left the potential's cell as it was.", "In our tests the cohesive energies of 22 transition metals missed by 0.4 eV per atom on average, and a compound carries its elements' errors in proportion.", "The states at the Fermi level are averaged over about 0.1 eV.", "A label such as Ba1 counts that element's sites, in the structure's order.", "The formation energy is relative to bcc Ba, fcc Ag and tetragonal In.", "Our list of phases has no other structure of this formula, so none was compared."], "structure": {"cell": {"a": 4.098, "c": 20.78}, "sites": [["Ba", "1a", 0, 0, 0], ["Ba", "2g", 0, 0, 0.1953], ["Ba", "2g", 0, 0, 0.3929], ["Ag", "2h", 0.5, 0.5, 0.0975], ["Ag", "2h", 0.5, 0.5, 0.2922], ["In", "1d", 0.5, 0.5, 0.5]], "relaxed_in": "r²SCAN", "before_relaxation": {"source": "a calculated one from the Alexandria database", "space_group": "P4/mmm", "cell": {"a": 4.167, "c": 20.701}, "sites": [["Ba", "1a", 0, 0, 0], ["Ba", "2g", 0, 0, 0.1964], ["Ba", "2g", 0, 0, 0.3955], ["Ag", "2h", 0.5, 0.5, 0.0984], ["Ag", "2h", 0.5, 0.5, 0.2948], ["In", "1d", 0.5, 0.5, 0.5]]}}, "values": {"formation_energy_eV_per_atom": -0.287, "energy_above_hull_meV_per_atom": 42, "cohesive_energy_eV_per_atom": 2.69, "band_gap_eV": 0.0, "states_at_fermi_level_per_eV_per_atom": 0.86, "unenhanced_sommerfeld_coefficient_mJ_per_K2_per_mol_of_atoms": 2.03, "density_g_per_cm3": 5.87, "volume_Å3_per_atom": 34.9, "magnetic_order": "none", "dimensions_of_bonding": 3, "is_polar": false, "nearest_neighbours_Å": {"Ba–Ag": 3.53, "Ba–In": 3.65}, "neighbours": {"Ba1": "8 Ag at 3.54 Å and 6 Ba (2 at 4.06 and 4 at 4.10 Å)", "Ba2": "8 Ag (4 at 3.53 and 4 at 3.54 Å) and 6 Ba (1 at 4.06, 4 at 4.10 and 1 at 4.11 Å)", "Ba3": "4 Ag at 3.57 Å, 4 In at 3.65 Å and 5 Ba (4 at 4.10 and 1 at 4.11 Å)", "Ag1": "8 Ba at 3.54 Å", "Ag2": "8 Ba (4 at 3.53 and 4 at 3.57 Å)", "In": "8 Ba at 3.65 Å"}, "lowest_mixture_of_other_formulas": [{"formula": "BaAg", "space_group": "Pnma", "share_of_atoms": 0.8, "formation_energy_eV_per_atom": -0.267, "structure_is_from": "the Materials Project"}, {"formula": "BaIn", "space_group": "Cmcm", "share_of_atoms": 0.2, "formation_energy_eV_per_atom": -0.579, "structure_is_from": "the Materials Project"}], "energy_above_that_mixture_meV_per_atom": 42}, "notes_on_the_results": {"notes": ["The relaxed crystal is itself among the listed phases, one from Alexandria.", "No lower state came from starting with parallel spins. The first, coarse run had moments, which died in the relaxation."]}, "run_times": {"relaxation_and_ground_state": ["The learned potential PET-MAD, first guess at the structure, which DFT may not use (10 atoms): 12 s on 4 vCPUs (AMD EPYC).", "r²SCAN single point, 5 runs (10 atoms): from 13 s (98 k-points, light settings) to 28 s (98 k-points, spin-polarised, light settings) on 4 vCPUs (AMD EPYC), summing to 1.9 min.", "r²SCAN relaxation, 2 runs (10 atoms, 128 k-points, spin-polarised, 4 steps): 11 to 20 s each on 16 vCPUs (AMD EPYC).", "r²SCAN single point with band energies (10 atoms, 128 k-points, bands at 77 k-points): 13 s on 16 vCPUs (AMD EPYC).", "Together these used 20 vCPU-minutes."]}}